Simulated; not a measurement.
{"material": "amorphous SiO₂/largely crystalline HfO₂ with an oxide layer of 75% Sr and 25% B", "family": "dipole layers between amorphous silica and largely crystalline hafnia", "design": {"dopant": "B", "codopant": "Sr", "share": 75}, "added_cations_1e14_per_cm2": {"B": 1.81, "Sr": 5.44}, "method": "Learned potentials made this structure. NEP89 quenched the two films, and PET-MAD relaxed them, and then, with every mass set to 25 u, melted the middle of the stack at 5000 K, held it at 3200 K for 4.5 ps, cooled it to 1400 K in 9 ps and then to 100 K, and relaxed it. r²SCAN at 500 eV (PAW, Γ point, dipole correction) then relaxed it for up to 12 steps, towards 0.12 eV/Å. Atoms tagged 0 stayed where the potentials put them, and those tagged 2 moved as one body. The undoped stacks' and crystalline oxides' values were calculated beforehand in the DFT code, with the same PAW files. A threshold shift is the vacuum step of a blank, which is the same stack with a layer of HfO₂, less this stack's.", "check_against_measurements": "This method missed its check: for six elements, differences between mean shifts were 0.32 V off, where 0.25 was allowed and predicting no change gives 0.44. That supports a large change's direction, and not its size. The other quantities are unchecked. No measured shift was compared for B. Measured with Sr alone, in other stacks: the most negative of five caps of unknown dose (Kirsch et al., Applied Physics Letters, 2008), whose shifts were 0.25 to 0.6 V in size (Sivasubramani et al., VLSI Symposium 2007).", "limits": "There is no silicon channel, gate metal or fixed charge, and the layer was put at the interface by hand. The potentials have no explicit long-range electrostatics. PET-MAD's energies favour large dipoles more than r²SCAN's do, so it probably exaggerates differences between layers. The slab's free faces can set its gap. The melt's height is fixed by an assumed volume for each oxide, which the added thickness mostly repeats.", "note": "This is one small glass. Its step scatters from glass to glass by 0.6 to 1.2 V, depending on the layer, so only the mean of many is a prediction. A state's shares are as the DFT code divides it among the atoms, and another division would give other shares.", "zero_of_the_shifts": "The blank only adds HfO₂ to HfO₂, which should shift nothing, yet its vacuum step lies 0.26 ± 0.05 V from that of the stack with no layer, for an unknown cause. So the zero of these shifts is unsure by about that much, and those from the blank were mostly more negative than the measured ones.", "threshold_shift_of_all_cells_V": {"mean": -0.932, "standard_error": 0.089, "cells": 127, "mean_from_the_stack_with_no_layer": -0.661}, "r2SCAN": {"vacuum_step_hafnia_less_silica_eV": -1.527, "slab_gap_eV": 3.831, "highest_filled_state_shares": {"O": 0.94, "Si": 0.04, "Hf": 0.0, "Sr": 0.02, "B": 0.0}, "lowest_empty_state_shares": {"O": 0.4, "Si": 0.0, "Hf": 0.6, "Sr": 0.0, "B": 0.0}, "threshold_shift_V": -0.133, "largest_force_left_eV_per_angstrom": 0.085, "dopants": {"B": {"effective_coordination_number": 2.46, "oxygen_bond_angstrom": 1.322, "share_of_its_oxygens_on_Si": 0.0, "share_of_its_oxygens_on_Hf": 0.4}, "Sr": {"effective_coordination_number": 5.06, "oxygen_bond_angstrom": 2.493, "share_of_its_oxygens_on_Si": 0.5, "share_of_its_oxygens_on_Hf": 0.5}}, "Si_O_Si_bridges": 44, "oxygens_on_one_Si": 8, "O_O_bonds": 0}, "structure_from_the_learned_potentials": {"cell_angstrom": [10.5, 10.5, 29.0], "elements": "O O O O O O Si O O O O Si O Si O O O O O O Si Si O O O Si O O Si Si O O Si O O O Si Si O O O Si O Si O Si O O O O O Si Si Si O O Si Si O Si O Si O Si O O O Si O O O Si O Hf Hf O O Hf O Hf Hf O O Hf O O Hf O O O O O Hf Hf Hf O O O O O O Hf O Hf O O O Hf O Hf O Hf Hf Hf O O Hf O O O O O O Hf O O O O O O O O Hf O O O Hf Hf O O Hf Hf O O O O O Sr Sr Sr O B B O O Sr O O O Sr Sr", "tags": "01110010100100101010101110010100001011001011010001100111001001001101110112221122112222222111111122212222122211122111112121111222112112212122211111111111111111111", "positions_angstrom": [[5.513, 0.102, 5.528], [9.73, 0.508, 9.769], [10.273, 6.275, 12.745], [6.265, 7.135, 10.363], [1.048, 9.253, 6.291], [4.401, 6.578, 8.416], [4.327, 3.791, 9.638], [0.268, 1.223, 5.486], [5.856, 1.217, 12.538], [9.171, 1.807, 7.473], [7.974, 6.078, 5.358], [5.732, 2.882, 12.208], [6.774, 4.021, 6.337], [9.333, 6.546, 8.1], [8.216, 0.479, 11.91], [2.059, 8.61, 8.605], [9.587, 8.779, 11.384], [5.366, 3.629, 8.418], [9.373, 6.43, 9.671], [2.837, 3.448, 8.978], [5.141, 7.676, 9.333], [8.251, 4.642, 6.137], [3.95, 5.155, 10.471], [7.865, 7.026, 12.408], [4.809, 3.432, 13.37], [6.03, 10.327, 8.542], [4.247, 4.987, 6.374], [6.376, 0.222, 10.054], [10.263, 1.562, 8.625], [2.463, 8.44, 10.144], [8.074, 7.434, 7.545], [4.642, 2.486, 6.119], [9.298, 1.867, 5.853], [9.106, 3.44, 5.415], [0.224, 0.493, 12.263], [2.879, 0.58, 6.027], [6.655, 0.138, 11.643], [2.568, 5.616, 11.216], [4.71, 0.629, 8.001], [7.489, 8.835, 5.432], [2.59, 0.571, 13.304], [4.408, 0.924, 6.411], [1.952, 6.988, 10.639], [1.849, 0.538, 11.919], [7.22, 0.104, 7.488], [3.907, 6.693, 13.648], [5.75, 8.758, 8.305], [9.016, 5.047, 7.526], [2.831, 7.26, 6.471], [2.082, 1.804, 10.919], [1.984, 9.677, 11.032], [1.318, 0.357, 6.407], [1.547, 7.996, 7.197], [1.68, 3.101, 10.067], [2.909, 5.79, 12.76], [1.467, 4.418, 11.01], [7.268, 7.373, 6.112], [4.265, 6.544, 6.794], [6.311, 9.162, 12.171], [5.257, 3.793, 6.806], [1.049, 0.831, 7.944], [6.434, 7.576, 11.911], [5.643, 7.14, 6.152], [7.098, 10.354, 5.876], [4.998, 2.84, 10.748], [4.079, 8.428, 10.295], [0.276, 7.023, 7.48], [9.589, 10.397, 11.267], [5.327, 6.861, 12.848], [0.199, 2.922, 9.404], [8.124, 0.929, 5.215], [9.424, 7.631, 12.554], [6.069, 3.049, 15.966], [0.378, 1.918, 23.355], [0.379, 7.173, 23.353], [5.631, 3.071, 23.776], [9.664, 8.254, 14.022], [5.694, 3.608, 17.789], [9.132, 8.322, 23.778], [9.13, 9.758, 22.249], [2.176, 9.028, 18.213], [9.136, 9.9, 20.114], [2.124, 8.32, 23.779], [7.378, 7.174, 23.358], [7.378, 0.669, 21.768], [3.878, 0.668, 21.766], [2.129, 4.507, 22.256], [5.629, 8.322, 23.785], [9.129, 5.88, 23.726], [5.578, 4.666, 20.092], [5.68, 10.467, 20.026], [0.01, 4.624, 18.12], [2.871, 6.868, 16.147], [10.042, 6.399, 15.072], [7.521, 0.688, 19.626], [2.113, 5.173, 19.975], [7.382, 3.395, 21.962], [3.879, 5.92, 21.771], [0.382, 5.911, 21.773], [0.414, 10.196, 18.011], [0.38, 3.386, 21.964], [3.878, 7.171, 23.357], [5.626, 0.631, 23.723], [2.128, 9.756, 22.248], [7.372, 4.909, 18.017], [0.379, 8.635, 21.955], [2.132, 5.878, 23.728], [5.63, 4.511, 22.252], [1.334, 5.751, 15.776], [3.814, 0.86, 19.543], [8.795, 7.211, 19.399], [5.628, 9.759, 22.254], [9.132, 4.509, 22.255], [7.195, 6.071, 19.698], [5.646, 7.232, 19.563], [9.018, 4.734, 20.192], [0.426, 0.793, 19.728], [8.209, 10.464, 17.735], [2.127, 3.068, 23.784], [4.313, 5.913, 15.026], [3.879, 3.394, 21.967], [9.052, 0.329, 15.492], [1.964, 1.958, 19.52], [4.054, 6.009, 19.529], [0.676, 7.713, 18.912], [9.128, 0.628, 23.722], [3.88, 8.642, 21.969], [0.378, 0.661, 21.77], [9.35, 1.999, 19.701], [7.016, 2.427, 18.848], [7.378, 5.921, 21.774], [9.393, 7.549, 16.591], [9.456, 8.658, 18.177], [9.129, 3.07, 23.781], [5.627, 5.88, 23.726], [9.049, 2.144, 16.949], [7.379, 1.925, 23.351], [0.206, 5.921, 19.63], [7.378, 8.642, 21.967], [2.127, 0.626, 23.72], [3.878, 1.921, 23.352], [8.851, 3.509, 18.435], [3.25, 7.322, 18.135], [1.79, 8.547, 16.326], [3.627, 10.309, 17.908], [4.3, 2.358, 18.383], [3.144, 7.937, 14.289], [9.26, 4.734, 11.179], [4.307, 1.574, 14.764], [8.49, 2.505, 14.46], [4.178, 5.012, 17.749], [8.786, 0.79, 16.714], [1.235, 2.757, 14.652], [7.218, 3.532, 12.312], [2.093, 2.446, 15.536], [0.706, 9.974, 14.757], [0.309, 2.958, 13.84], [2.153, 9.93, 20.139], [8.775, 4.977, 14.98], [6.432, 5.001, 14.451], [2.175, 3.583, 17.765]]}, "structure_after_r2SCAN": {"cell_angstrom": [10.5, 10.5, 29.0], "elements": "O O O O O O Si O O O O Si O Si O O O O O O Si Si O O O Si O O Si Si O O Si O O O Si Si O O O Si O Si O Si O O O O O Si Si Si O O Si Si O Si O Si O Si O O O Si O O O Si O Hf Hf O O Hf O Hf Hf O O Hf O O Hf O O O O O Hf Hf Hf O O O O O O Hf O Hf O O O Hf O Hf O Hf Hf Hf O O Hf O O O O O O Hf O O O O O O O O Hf O O O Hf Hf O O Hf Hf O O O O O Sr Sr Sr O B B O O Sr O O O Sr Sr", "tags": "01110010100100101010101110010100001011001011010001100111001001001101110112221122112222222111111122212222122211122111112121111222112112212122211111111111111111111", "positions_angstrom": [[5.513, 0.102, 5.528], [9.687, 0.523, 9.747], [10.208, 6.389, 12.818], [6.208, 7.139, 10.395], [1.048, 9.253, 6.291], [4.401, 6.578, 8.416], [4.321, 3.805, 9.634], [0.268, 1.223, 5.486], [5.818, 1.266, 12.539], [9.171, 1.807, 7.473], [7.974, 6.078, 5.358], [5.692, 2.921, 12.208], [6.774, 4.021, 6.337], [9.333, 6.546, 8.1], [8.173, 0.524, 11.903], [2.059, 8.61, 8.605], [9.525, 8.816, 11.348], [5.366, 3.629, 8.418], [9.371, 6.43, 9.67], [2.837, 3.448, 8.978], [5.121, 7.69, 9.336], [8.251, 4.642, 6.137], [3.946, 5.168, 10.48], [7.798, 7.081, 12.419], [4.744, 3.492, 13.336], [6.03, 10.327, 8.542], [4.247, 4.987, 6.374], [6.361, 0.25, 10.048], [10.263, 1.562, 8.625], [2.449, 8.471, 10.151], [8.074, 7.434, 7.545], [4.642, 2.486, 6.119], [9.298, 1.867, 5.853], [9.106, 3.44, 5.415], [0.167, 0.542, 12.227], [2.879, 0.58, 6.027], [6.609, 0.183, 11.643], [2.569, 5.645, 11.224], [4.71, 0.629, 8.001], [7.489, 8.835, 5.432], [2.47, 0.644, 13.343], [4.408, 0.924, 6.411], [1.952, 7.018, 10.651], [1.802, 0.568, 11.923], [7.22, 0.104, 7.488], [3.805, 6.786, 13.69], [5.75, 8.758, 8.305], [9.016, 5.047, 7.526], [2.831, 7.26, 6.471], [2.077, 1.832, 10.932], [1.961, 9.706, 11.042], [1.318, 0.357, 6.407], [1.547, 7.996, 7.197], [1.678, 3.122, 10.069], [2.871, 5.835, 12.777], [1.468, 4.45, 10.996], [7.268, 7.373, 6.112], [4.265, 6.544, 6.794], [6.256, 9.208, 12.161], [5.257, 3.793, 6.806], [1.049, 0.831, 7.944], [6.357, 7.618, 11.935], [5.643, 7.14, 6.152], [7.098, 10.354, 5.876], [4.997, 2.856, 10.735], [4.064, 8.471, 10.28], [0.276, 7.023, 7.48], [9.531, 10.431, 11.242], [5.244, 6.95, 12.903], [0.205, 2.922, 9.4], [8.124, 0.929, 5.215], [9.339, 7.717, 12.556], [5.607, 3.317, 16.028], [-0.16, 2.276, 23.234], [-0.16, 7.531, 23.232], [5.093, 3.429, 23.655], [9.517, 8.419, 13.994], [5.151, 3.987, 17.766], [8.594, 8.681, 23.656], [8.591, 10.116, 22.128], [1.677, 9.334, 18.047], [8.612, 10.24, 19.988], [1.585, 8.679, 23.658], [6.84, 7.532, 23.237], [6.84, 1.027, 21.647], [3.34, 1.027, 21.645], [1.59, 4.865, 22.135], [5.091, 8.68, 23.664], [8.591, 6.238, 23.605], [5.051, 5.006, 19.958], [5.143, 10.831, 19.883], [-0.513, 4.968, 17.998], [2.703, 7.021, 16.184], [9.868, 6.596, 15.122], [6.997, 1.034, 19.492], [1.583, 5.515, 19.874], [6.844, 3.753, 21.84], [3.34, 6.278, 21.65], [-0.157, 6.27, 21.652], [-0.082, 10.501, 17.848], [-0.158, 3.744, 21.843], [3.34, 7.529, 23.236], [5.087, 0.989, 23.602], [1.589, 10.114, 22.127], [6.855, 5.273, 17.882], [-0.16, 8.994, 21.834], [1.593, 6.236, 23.606], [5.092, 4.869, 22.131], [1.149, 5.904, 15.829], [3.26, 1.198, 19.411], [8.286, 7.553, 19.283], [5.09, 10.117, 22.132], [8.594, 4.867, 22.134], [6.696, 6.414, 19.586], [5.152, 7.571, 19.524], [8.484, 5.062, 20.059], [-0.102, 1.1, 19.593], [7.697, 10.78, 17.6], [1.588, 3.426, 23.663], [4.175, 6.027, 15.082], [3.341, 3.752, 21.846], [8.759, 0.57, 15.438], [1.4, 2.291, 19.371], [3.532, 6.372, 19.481], [0.186, 8.054, 18.822], [8.589, 0.986, 23.6], [3.341, 9.0, 21.847], [-0.16, 1.02, 21.648], [8.833, 2.33, 19.55], [6.503, 2.795, 18.769], [6.839, 6.279, 21.652], [9.033, 7.78, 16.529], [8.961, 8.97, 18.048], [8.591, 3.428, 23.66], [5.088, 6.238, 23.605], [8.577, 2.439, 16.827], [6.841, 2.283, 23.23], [-0.316, 6.258, 19.51], [6.84, 9.001, 21.846], [1.589, 0.984, 23.599], [3.339, 2.279, 23.231], [8.329, 3.845, 18.282], [2.87, 7.745, 18.152], [1.425, 8.648, 16.21], [3.042, 10.724, 17.722], [3.746, 2.756, 18.346], [3.028, 8.033, 14.306], [9.285, 4.775, 11.237], [4.092, 1.756, 14.826], [8.467, 2.691, 14.286], [3.607, 5.428, 17.632], [8.361, 1.074, 16.613], [1.079, 3.092, 14.318], [7.168, 3.592, 12.32], [1.838, 2.815, 15.295], [0.44, 10.203, 14.74], [0.194, 3.244, 13.442], [1.635, 10.266, 20.005], [8.662, 5.12, 15.002], [6.279, 5.092, 14.488], [1.636, 3.908, 17.576]]}, "run_times": ["melt and quench of 2 cells with the learned potential PET-MAD, 64 runs (161 atoms): 2,542 to 6,473 s each on 4 vCPUs (AMD EPYC, Intel Xeon).", "r²SCAN relaxation, 127 runs (161 atoms): 115 to 875 s each on 16 vCPUs (AMD EPYC, Intel Xeon).", "HSE06 single point, 4 runs (161 atoms): 391 to 465 s each on 16 vCPUs (AMD EPYC)."]}